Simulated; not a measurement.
{"material": "amorphous Ge₆Te₈₃Se₁₁", "nominal_atomic_percent": {"Ge": 6.0, "Se": 11.0, "Te": 83.0}, "how_its_cells_were_made": "A learned potential (a NEP) cooled 6 melts of about 100 atoms (starting temperature 1200 K) at 0.7 K/ps, under 0.3 GPa, and another, PET-MAD, annealed them. VASP, in r²SCAN+rVV10 without spin, then relaxed each glass's atoms and volume at 0 K. The melts were cooled under a load, which was chosen to bring six trial glasses near their measured densities. So fast a quench leaves more disorder than a real glass has, and the composition may really crystallise or unmix.", "cell": "Number 4 of 6. One cell's values scatter about the glass's.", "atoms_in_the_cell": {"Ge": 6, "Se": 11, "Te": 83}, "structure": {"method": "A learned potential's quench, last relaxed in r²SCAN+rVV10 by our DFT code.", "cubic_cell_side_angstrom": 15.278, "positions_angstrom": {"Ge": [[6.79, 12.83, 14.36], [9.94, 1.98, 8.84], [15.08, 5.93, 3.14], [4.4, 15.11, 12.57], [1.29, 5.59, 0.41], [7.54, 13.24, 2.69]], "Se": [[6.56, 14.08, 12.35], [10.94, 4.18, 9.13], [9.5, 14.4, 3.37], [6.44, 14.38, 0.86], [0.66, 3.63, 14.52], [1.72, 4.63, 2.56], [14.77, 7.03, 1.02], [14.71, 5.6, 9.19], [13.16, 4.65, 3.8], [4.4, 1.73, 14.01], [5.9, 13.24, 4.41]], "Te": [[5.89, 10.63, 4.85], [6.93, 8.95, 13.16], [9.13, 4.71, 3.5], [14.87, 4.24, 12.25], [7.55, 3.21, 5.47], [9.95, 3.32, 12.75], [2.04, 9.66, 2.42], [0.75, 10.77, 14.8], [0.31, 7.37, 5.3], [6.84, 7.64, 5.4], [3.41, 6.98, 8.61], [13.32, 0.54, 7.36], [1.57, 5.9, 10.58], [0.74, 1.75, 4.77], [11.06, 10.56, 8.58], [4.09, 10.5, 7.52], [10.91, 6.43, 1.73], [13.64, 2.15, 3.23], [14.22, 10.75, 10.93], [0.32, 10.26, 8.59], [13.08, 7.48, 10.39], [2.73, 9.84, 9.94], [5.31, 5.32, 5.33], [0.39, 3.79, 6.66], [7.37, 1.53, 9.35], [0.37, 1.95, 8.73], [5.21, 12.9, 8.44], [14.56, 13.32, 7.35], [5.28, 10.24, 2.0], [10.25, 0.45, 12.64], [2.89, 8.15, 4.65], [7.2, 9.02, 8.31], [4.0, 2.06, 3.87], [12.28, 15.04, 15.2], [7.93, 14.77, 7.23], [11.56, 8.18, 3.82], [1.48, 12.04, 3.76], [3.04, 13.77, 2.34], [2.76, 3.01, 10.26], [8.78, 7.61, 0.28], [1.31, 8.66, 13.17], [9.06, 7.01, 11.77], [4.5, 5.43, 12.64], [3.82, 1.37, 6.52], [13.12, 6.28, 13.01], [7.31, 11.26, 10.27], [9.32, 13.12, 9.68], [8.87, 6.77, 9.02], [14.43, 13.64, 11.08], [9.15, 11.71, 14.53], [11.71, 3.79, 14.82], [11.9, 9.34, 14.94], [4.46, 4.39, 7.96], [5.08, 5.42, 1.5], [3.14, 13.92, 6.68], [9.1, 10.49, 6.59], [9.94, 1.25, 6.27], [11.32, 12.43, 2.67], [11.71, 0.37, 10.0], [0.45, 14.68, 13.71], [13.12, 10.0, 2.26], [1.13, 0.26, 1.27], [11.57, 12.12, 5.51], [5.02, 10.78, 14.27], [4.18, 0.5, 10.04], [12.44, 8.36, 7.53], [6.74, 1.61, 3.36], [13.36, 11.49, 14.03], [10.96, 9.05, 11.82], [13.92, 14.24, 2.16], [8.09, 10.76, 2.0], [10.78, 1.72, 1.16], [2.74, 13.22, 13.3], [6.92, 2.35, 13.65], [6.7, 3.83, 11.3], [13.63, 10.17, 5.42], [3.34, 7.08, 14.98], [1.3, 13.94, 9.18], [7.35, 5.16, 0.03], [10.62, 12.73, 12.27], [5.21, 7.71, 11.28], [12.06, 4.47, 6.82], [9.98, 6.09, 5.73]]}}, "density": {"method": "The volume that VASP's r²SCAN+rVV10 gave after the learned potential's quench.", "known_error": "It was about 4% under the measured density in 32 chalcogenide glasses and films.", "g_per_cm3": 5.54}, "thermal_conductivity": {"method": "Calculated by the harmonic theory of Allen and Feldman, in r²SCAN+rVV10 without spin, by our plane-wave PAW DFT code. That relaxed the cell's atoms again at its volume, to 0.003 eV/Å, and found its force constants by perturbation theory, at 300 eV and Γ. They were interpolated to 4×4×4 wavevectors. The long-ranged forces of the Born charges are left out in this cell, where the filled and empty levels at that k-point, which may be a defect's, lie within 0.5 eV, and the levels there are smeared by 0.05 eV. A mode's diffusivity sums its couplings to the others by the heat flux, and we gave that sum's delta function a Gaussian's standard deviation of 0.27 meV, which is four spacings of the lower half of the modes. The modes have Bose–Einstein statistics, and the structure is frozen at every temperature. Anharmonicity, the long free paths of sound waves, any electrons' heat and a film's interfaces are left out.", "known_error": "It usually reads low, and it failed its check on changes. For about 35 chalcogenide glasses and films at room temperature, it gave a median of about 0.75 of the measured value, and 0.6 to 1.15 for eight in ten. Most bulk selenides read about 0.7, as did Ge₂Sb₂Te₅, the best-measured film, while one laboratory's films and two Te-rich glasses mostly read high. It followed the changes among bulk Ge–Ga–Se glasses, but among like tellurides it did worse than assuming none. Other temperatures are unchecked, and many such glasses soften or crystallise below 600 K.", "at_300_k_w_per_m_k": 0.145, "along_x_y_and_z_at_300_k_w_per_m_k": [0.15, 0.139, 0.146], "by_temperature_w_per_m_k": {"100 K": 0.137, "150 K": 0.142, "200 K": 0.144, "250 K": 0.145, "300 K": 0.145, "400 K": 0.146, "500 K": 0.146, "600 K": 0.146}}, "run_times": ["r²SCAN+rVV10 relaxation, perturbation theory and Allen–Feldman sums in our DFT code (100 atoms): 3,771 s on 16 vCPUs (AMD EPYC)."]}